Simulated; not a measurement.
{"formula": "Tl2IBr3", "space_group": "Ibam", "property": "Bader charges", "method": {"name": "r²SCAN+rVV10, with Bader's analysis of the density", "program": "our DFT code", "known_error": "In our tests on over 100 crystals, our DFT code's and VASP's mean charges of an element differed by 0.01 e in the median, and by about 0.3 e at most, in perchlorates, where our DFT code's match a calculation with all the electrons."}, "notes": ["Sites are numbered by element in the order of the structure's list, and are given only where an element's atoms differ by 0.05 e or more.", "A Bader charge is not an oxidation state: in a salt it's usually smaller, and in an alloy it also counts how the atoms share the space.", "Our own script averages the atoms' charges, and gives any maximum of the density on a bond between two like atoms of a non-metal or metalloid to those atoms.", "The values leave out spin–orbit coupling.", "The remaining notes are on the crystal's structure and ground state.", "The gap of a halide in r²SCAN+rVV10 is typically 25 to 35% too narrow, by our tests."], "values": {"mean_charges_e": {"Tl": 0.69, "I": 0.15, "Br": -0.51}, "charges_of_unlike_sites_e": {"Br1": -0.65, "Br2": -0.45}, "mean_basin_volumes_Å3": {"Tl": 32.4, "I": 41.0, "Br": 38.1}}, "structure": {"cell": {"a": 8.579, "b": 12.734, "c": 8.514}, "sites": [["Tl", "8j", 0.1971, 0.3699, 0], ["I", "4a", 0, 0, 0.25], ["Br", "4b", 0.5, 0, 0.25], ["Br", "8g", 0, 0.2138, 0.25]], "relaxed_in": "r²SCAN+rVV10", "starting_structure": "a calculated one from the Alexandria database"}, "ground_state": {"method": "r²SCAN+rVV10", "program": "our DFT code", "energy_above_hull_meV_per_atom": 63, "magnetic_order": "none"}, "notes_on_the_results": {"notes": ["The basins leave out 5% of the cell, where the density is under 0.001 electrons per bohr³."]}, "run_times": {"this_property": ["Our DFT code, r²SCAN+rVV10 single point with Bader charges (12 atoms, 72 k-points): 38 s on 4 vCPUs (Intel Xeon)."]}}